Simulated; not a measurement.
{"formula": "IrSi", "space_group": "Pnma", "property": "relaxed structure and ground state", "method": {"name": "BEEF-vdW", "program": "VASP 6.6.1", "in_general": "The crystal is relaxed with density functional theory in VASP, a plane-wave PAW code, using BEEF-vdW, a nonlocal van der Waals functional that was trained on molecules, solids and surfaces, with spin. DFT starts from a learned potential's guess (PET-MAD or PET-OMat) where that lies near the starting structure, and from the starting structure too where the guess goes far. A few collinear magnetic orders are tried wherever a moment survives, and the relaxation keeps the starting symmetry unless such an order lowers it. All this is at 0 K, for perfectly ordered crystals, without zero-point energy, spin–orbit coupling or a Hubbard U. VASP gives the energies, forces and stresses, and our own optimiser moves the atoms and the cell, with the stress corrected for the finite cutoff."}, "structure": {"cell": {"a": 5.591, "b": 3.249, "c": 6.341}, "sites": [["Ir", "4c", 0.0014, 0.25, 0.2053], ["Si", "4c", 0.1813, 0.25, 0.5615]], "relaxed_in": "BEEF-vdW", "starting_structure": "a measured one from the Crystallography Open Database", "before_relaxation": {"space_group": "Pnma", "cell": {"a": 5.558, "b": 3.211, "c": 6.273}, "sites": [["Ir", "4c", 0.005, 0.25, 0.2], ["Si", "4c", 0.19, 0.25, 0.57]]}}, "values": {"volume_Å3_per_atom": 14.4, "density_g_per_cm3": 12.7, "formation_energy_eV_per_atom": -0.658, "band_gap_eV": 0.0, "magnetic_order": "none"}, "measured": ["Measured at an unlisted temperature: a = 5.558 Å, b = 3.211 Å and c = 6.273 Å (Korst et al., Journal of Physical Chemistry 61, 1541, 1957; COD 1527672). The relaxed volume is 2.9% larger. In the measured cell, the relaxed fractional coordinates put every atom within 0.08 Å of its measured place."], "notes_on_the_results": {"notes": ["Relaxed IrSi: space group Pnma, 8 atoms in the primitive cell, 14.40 Å³ per atom, 12.70 g/cm³", "Neighbours: Ir has 6 Si at 2.42 to 2.57 Å and 4 Ir (2 at 2.85 and 2 at 3.07 Å). Si has 6 Ir at 2.42 to 2.57 Å and 2 Si at 2.71 Å.", "Formation energy: −0.658 eV per atom, from fcc Ir (space group Fm-3m) and Si (space group Fd-3m).", "Magnetism: no moments. No lower state came from starting with parallel spins.", "Band gap (BEEF-vdW): none, so it is a metal. The density of states at the Fermi level, averaged over about 0.1 eV, is 0.39 per eV per atom."]}, "run_times": {"this_calculation": ["VASP, BEEF-vdW single point, 4 runs (8 atoms): from 47 s (224 k-points, light settings) to 81 s (224 k-points, spin-polarised, light settings) on 16 vCPUs, summing to 3.9 min.", "The learned potential PET-OMat, finite-difference Hessian to precondition DFT's relaxation, 2 runs (8 atoms): 9 to 10 s each on 4 vCPUs (Intel Xeon).", "VASP, BEEF-vdW relaxation, 2 runs (8 atoms, 168 k-points): 2.0 min (3 steps) and 2.8 min (6 steps) on 16 vCPUs.", "VASP, BEEF-vdW single point with band energies (8 atoms, 400 k-points, bands at 184 k-points): 2.4 min on 16 vCPUs (Intel Xeon).", "Together these used 3.0 vCPU-hours."]}}